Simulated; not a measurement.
{"formula": "Ag3VSe2S2", "space_group": "Cmm2", "property": "Seebeck coefficient against doping and temperature", "of": {"carriers": "holes"}, "method": {"name": "Boltzmann equation at a constant relaxation time, on HSE06's bands with spin–orbit coupling, as our own script fitted them to its levels and r²SCAN's", "program": "The DFT code and BoltzTraP2 26.3.1", "known_error": "In our tests on 16 doped crystals with gaps under 1 eV in r²SCAN, it missed 66 measured coefficients by 20 μV/K in the median, and nine in ten by under 70."}, "notes": ["BoltzTraP2 interpolated the bands from 199 k-points that symmetry leaves distinct, and misses further points near the edges by about 3 meV.", "Each mass is that of one parabolic band with as many holes and the same conductivity or Seebeck coefficient.", "The values without an axis are for grains of all orientations side by side.", "While one sign of carrier conducts, the coefficient depends on how the relaxation time changes with energy, and not on its length. The second set of values has scattering in proportion to the density of states, which in doped crystals missed measurements by more, nearly always falling short, and sometimes had the wrong sign.", "Doping only moves the Fermi level in the static crystal's bands, which is crude at 10²¹ per cm³. Phonon drag and polarons are left out, and whether the crystal can be so doped or so heated isn't calculated.", "The remaining notes are on the crystal's structure and ground state.", "r²SCAN+rVV10 puts Cu's and Ag's filled d levels too high, so such a compound's gap is typically 0.6 to 1.1 eV too narrow, and can close."], "caution": "Some of these results are doubtful; see the notes after them.", "values": {"net_doping_per_cm3": [1e+18, 1e+19, 1e+20, 1e+21], "seebeck_coefficient_microvolt_per_K": {"300 K": [474, 284, 152, 65], "600 K": [635, 439, 259, 111], "900 K": [708, 510, 318, 143]}, "seebeck_coefficient_with_scattering_by_density_of_states_microvolt_per_K": {"300 K": [384, 192, 48, 39], "600 K": [505, 309, 138, 67], "900 K": [591, 395, 211, 92]}, "seebeck_coefficient_by_axis_microvolt_per_K": {"a": {"300 K": [470, 281, 146, 63], "600 K": [628, 432, 253, 108], "900 K": [703, 506, 313, 141]}, "b": {"300 K": [491, 302, 163, 64], "600 K": [646, 449, 265, 110], "900 K": [712, 514, 320, 141]}, "c": {"300 K": [461, 272, 144, 69], "600 K": [629, 433, 257, 115], "900 K": [708, 511, 319, 146]}}, "conductivity_over_relaxation_time_1e18_per_ohm_m_s": {"300 K": [0.039, 0.38, 3.5, 32], "600 K": [0.034, 0.34, 3.3, 30], "900 K": [0.032, 0.32, 3.1, 29]}, "conductivity_over_relaxation_time_by_axis_1e18_per_ohm_m_s": {"a": {"300 K": [0.041, 0.4, 3.5, 30], "600 K": [0.034, 0.34, 3.3, 29], "900 K": [0.031, 0.31, 3.0, 27]}, "b": {"300 K": [0.037, 0.37, 3.7, 36], "600 K": [0.037, 0.37, 3.7, 35], "900 K": [0.035, 0.35, 3.5, 33]}, "c": {"300 K": [0.04, 0.39, 3.2, 29], "600 K": [0.032, 0.32, 3.0, 28], "900 K": [0.029, 0.29, 2.9, 27]}}, "undoped_seebeck_coefficient_microvolt_per_K": {"900 K": 792}, "undoped_seebeck_coefficient_with_scattering_by_density_of_states_microvolt_per_K": {"900 K": 868}, "undoped_seebeck_coefficient_by_axis_microvolt_per_K": {"a": {"900 K": 781}, "b": {"900 K": 799}, "c": {"900 K": 796}}, "undoped_conductivity_over_relaxation_time_1e18_per_ohm_m_s": {"900 K": 0.0011}, "undoped_conductivity_over_relaxation_time_by_axis_1e18_per_ohm_m_s": {"a": {"900 K": 0.0011}, "b": {"900 K": 0.0013}, "c": {"900 K": 0.0011}}, "undoped_carriers_of_each_sign_per_cm3": {"900 K": 3.3e+16}, "fermi_level_below_the_valence_band_top_eV": {"300 K": [-0.07, -0.01, 0.08, 0.24], "600 K": [-0.22, -0.1, 0.03, 0.22], "900 K": [-0.4, -0.22, -0.04, 0.2]}, "conductivity_mass_in_electron_masses": {"300 K": [0.72, 0.73, 0.8, 0.89], "600 K": [0.82, 0.82, 0.85, 0.93], "900 K": [0.89, 0.89, 0.9, 0.98]}, "seebeck_mass_in_electron_masses": {"300 K": [0.86, 0.9, 1.3, 2.2], "600 K": [1.5, 1.5, 1.7, 2.0], "900 K": [1.8, 1.8, 1.8, 1.9]}, "highest_power_factor_over_relaxation_time_1e10_W_per_m_K2_s": {"300 K": 14, "600 K": 38, "900 K": 59}, "doping_at_that_power_factor_per_cm3": {"300 K": 7e+20, "600 K": 7e+20, "900 K": 8e+20}, "seebeck_coefficient_at_that_power_factor_microvolt_per_K": {"300 K": 80, "600 K": 130, "900 K": 157}, "with_a_coefficient_of_at_least_100_microvolt_per_K": {"highest_power_factor_over_relaxation_time_1e10_W_per_m_K2_s": {"300 K": 13}, "doping_at_that_power_factor_per_cm3": {"300 K": 4e+20}, "seebeck_coefficient_at_that_power_factor_microvolt_per_K": {"300 K": 101}}, "gap_of_these_bands_eV": 1.57}, "structure": {"cell": {"a": 8.184, "b": 8.775, "c": 5.996}, "sites": [["Ag", "2a", 0, 0, 0], ["Ag", "4c", 0.25, 0.25, 0.5033], ["V", "2a", 0, 0, 0.4994], ["Se", "4d", 0.2411, 0, 0.7286], ["S", "4e", 0, 0.2061, 0.2837]], "relaxed_in": "r²SCAN+rVV10", "starting_structure": "a calculated one from the Open Quantum Materials Database"}, "ground_state": {"method": "r²SCAN+rVV10", "program": "dft", "energy_above_hull_meV_per_atom": 102, "magnetic_order": "none"}, "notes_on_the_results": {"notes": ["The bands are r²SCAN's, corrected by a fit to HSE06's own levels at 50 k-points. Near the edges the fit misses a point that is left out of it by about 9 meV, on average.", "The bands have a gap of 1.57 eV, against a gap of 0.79 eV in r²SCAN with spin–orbit coupling.", "Within 0.3 eV of their top, the valence bands have maxima at the zone-boundary point k = (0, 1, 0.5) (one valley), at the zone-boundary point k = (0, 1, 0.5) (one valley, 0.08 eV lower) and at the zone-boundary point k = (0, 1, 0.5) (one valley, 0.14 eV lower). Here k is in the reciprocal axes of the conventional cell. Near the conduction band's bottom the fit misses one of HSE06's own levels by 44 meV. Valleys with a barrier of under 15 meV between them count as one.", "The undoped values hang on the gap, and the coefficient above all on the assumption that electrons and holes have the same relaxation time. At 900 K they hold only for a perfect crystal, since a real one's defects can outnumber so few carriers. At 900 K the coefficient can be tens of μV/K off, since the sums count no state over 18 kT from the Fermi level. At 300 and 600 K the gap is too wide for the sums to give them.", "The highest power factor is sought among the dopings of 10¹⁷ to 10²¹ per cm³ that give the coefficient the carriers' own sign, and leave the Fermi level within 0.5 eV of the gap. At 300 K its coefficient is under 100 μV/K in size, so the carriers' own conduction of heat would leave a poor thermoelectric."]}, "run_times": {"this_property": ["r²SCAN single point, 2 runs (8 atoms): 9 s (48 k-points) and 26 s (200 k-points) on 4 vCPUs (AMD EPYC).", "r²SCAN single point with band energies (8 atoms, 108 k-points, bands at 118 k-points): 14 s on 16 vCPUs (AMD EPYC).", "r²SCAN single point with band energies (8 atoms, 108 k-points, bands at 18 k-points): 16 s on 4 vCPUs (AMD EPYC).", "r²SCAN+SOC single point with band energies, 7 runs (8 atoms, 96 k-points): from 11 s (bands at 4 k-points) to 43 s (bands at 109 k-points) on 16 vCPUs (AMD EPYC), summing to 2.7 min.", "Gaussian-process model of a hybrid's correction to the bands, 4 runs: 2 to 3 s each on 4 vCPUs, summing to 11 s.", "HSE06+SOC single point with band energies, 3 runs (8 atoms, 3×3×3 k-mesh, light settings): from 1.8 min (bands at 12 k-points) to 2.6 min (bands at 18 k-points) on 16 vCPUs (AMD EPYC), summing to 6.3 min.", "BoltzTraP2, band interpolation and Boltzmann transport (8 atoms, 18 bands, 199 irreducible k-points): 6 s on 4 vCPUs (Intel Xeon).", "BoltzTraP2, band interpolation and search for valleys (8 atoms, 18 bands, 199 irreducible k-points): 3 s on 4 vCPUs (Intel Xeon).", "Together these used 2.6 vCPU-hours."]}}